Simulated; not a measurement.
{"formula": "Mg3Mo2Al18", "space_group": "Fd-3m", "property": "orbital make-up of the electronic states", "method": {"name": "r²SCAN, with Löwdin's projections of the states", "program": "our DFT code", "known_error": "In our tests on 61 crystals, our DFT code and VASP agreed within 0.05 eV on a centre and 1 point on a share nine times in ten, but another choice of orbitals often changes a share by 10 to 60% of itself, and typically moves a centre by 0.1 eV, or by 0.3 for an early metal's d and 0.7 for a metal's p."}, "notes": ["Our DFT code projects the states on free atoms' orbitals, made orthogonal by Löwdin's method, and our own script averages over energy, so counts and shares are approximate.", "A shell's centre is the mean energy of the middle 80% of its filled states, over all its element's atoms, and its marks are the means around their 10% and 90% points. Its count includes its share of the bonds, so a formally empty shell has one too.", "Energies are from the Fermi level, and states are counted down to −17 eV. A shell may have gaps between its marks, so its centre is a mean and needn't be a level. Weight in a distant band can pull a mark far out, and the centre too.", "Densities of states are of both spins, and are converged to about 5%, except beside narrow peaks and in dips. Those at the Fermi level are averaged over about 0.1 eV, so beside a steep edge they take in its tail."], "caution": "Some of these results are doubtful; see the notes after them.", "values": {"filled_shells": {"Mo 4d": {"electrons_per_atom": 5.9, "centre_eV": -2.96, "lower_mark_eV": -5.6, "upper_mark_eV": -0.9}, "Al 3p": {"electrons_per_atom": 2.2, "centre_eV": -4.2, "lower_mark_eV": -8.4, "upper_mark_eV": -1.1}}, "states_at_the_fermi_level_per_eV_per_atom": 0.28, "mean_states_per_eV_per_atom_in_ranges_from_the_fermi_level": {"−1.5 to 0 eV": 0.29, "−0.3 to 0 eV": 0.34, "0 to 0.3 eV": 0.28, "0 to 1.5 eV": 0.41}, "shares_at_the_fermi_level_percent": {"Al 3p": 41, "Mo 4d": 18, "the rest": 41}, "states_at_the_fermi_level_per_eV_per_atom_of_its_element": {"Mo 4d": 0.58, "Al 3p": 0.15}}, "structure": {"origin_choice": 2, "cell": {"a": 14.565}, "sites": [["Mg", "8a", 0.125, 0.125, 0.125], ["Mg", "16c", 0, 0, 0], ["Mo", "16d", 0.5, 0.5, 0.5], ["Al", "48f", 0.4837, 0.125, 0.125], ["Al", "96g", 0.0588, 0.0588, 0.3238]], "relaxed_in": "r²SCAN", "starting_structure": "a calculated one from the Materials Project"}, "ground_state": {"method": "r²SCAN", "program": "our DFT code", "energy_above_hull_meV_per_atom": 0, "magnetic_order": "none"}, "notes_on_the_results": {"notes": ["Within 1.5 eV of the Fermi level the density of states, per eV and atom and averaged over about 0.1 eV, is highest (0.50) at +1.10 eV. Within 1.5 eV of the Fermi level it is lowest (0.17) at −1.20 eV.", "The rest of the states lies in shells that aren't named, such as most elements' outer s, or in no orbital, as between the atoms. At the Fermi level it is so large that the named shells are a poor description. Most metals' empty p shells aren't projected on, so their neighbours' counts and shares take in part of that weight."]}, "run_times": {"this_property": ["Our DFT code, r²SCAN single point with density of states (46 atoms, 5×5×5 k-mesh, 8×8×8 k-mesh for the density of states): 46 s on 16 vCPUs (AMD EPYC)."]}}